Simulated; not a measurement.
{"formula": "EuMgSi", "space_group": "Pnma", "property": "magnetic ground state among collinear orders", "method": {"name": "r²SCAN", "program": "dft", "known_error": "On compounds whose moments are Eu's in our tests, it told rightly whether a magnet has a net moment or is an antiferromagnet in 40 of 65, gave a net moment to 25 of the 51 antiferromagnets, and gave moments to all 6 that have no magnetic order. Its competing phases and elements may have used one too. Put on one zero, their energies agreed within 0.13 meV per atom in nine of ten, but about one magnetic run in fifty ended in another state."}, "notes": ["The moments are spins alone, and a site's is that within a sphere whose radius is about 0.4 of its atom's shortest bond.", "The polarisation is averaged over about 0.1 eV.", "Eu's filled 4f levels lie too high, and can add states of one spin at the Fermi level, so the polarisation may be far too large.", "r²SCAN puts Eu's filled 4f levels too high, which narrows the gap of a compound of divalent Eu or closes it, and its volume can be 5% too small.", "r²SCAN can choose the wrong magnetic order in a metal."], "caution": "Some of these results are doubtful; see the notes after them.", "structure": {"cell": {"a": 7.571, "b": 4.487, "c": 8.391}, "sites": [["Eu", "4c", 0.017, 0.25, 0.1834], ["Mg", "4c", 0.1459, 0.25, 0.5646], ["Si", "4c", 0.2761, 0.25, 0.8887]], "relaxed_in": "r²SCAN", "starting_structure": "a calculated one from the Materials Project"}, "values": {"magnetic_order": "ferromagnetic", "kind_of_order_is_decided_in_this_method": true, "net_moment_μB_per_formula_unit": 7.0, "magnetisation_T": 1.14, "site_moments_μB": {"Eu": 6.83, "Si": -0.11}, "spin_polarisation_at_fermi_level_percent": 100, "whole_band_gap_of_the_insulating_spin_eV": 0.31, "list_of_orders": [{"order": "parallel spins", "energy_meV_per_magnetic_atom": 0}, {"order": "spins opposed in none of the Eu–Eu pairs at 3.82 Å, half at 3.95 Å and none at 5.77 Å", "energy_meV_per_magnetic_atom": 17.4}, {"order": "spins opposed in 1/4 of the Eu–Eu pairs at 3.82 Å, none at 3.95 Å and 1/4 at 5.77 Å", "energy_meV_per_magnetic_atom": 21}, {"order": "spins opposed in none of the Eu–Eu pairs at 3.82 Å, half at 3.95 Å and all at 5.77 Å", "energy_meV_per_magnetic_atom": 25}, {"order": "spins opposed in all of the Eu–Eu pairs at 3.82 Å, none at 3.95 Å and all at 5.77 Å", "energy_meV_per_magnetic_atom": 34}]}, "measured": ["The measured magnetic order is antiferromagnetic, at 5.5 K, by neutron diffraction, on a powder (Niehaus et al., Journal of Materials Chemistry C, 2015).", "A real order can be non-collinear, or repeat over a longer distance than any of the few arrangements that are calculated.", "Measured: ordered moment 6.74 μB (for Eu, 5.5 K, neutron powder diffraction).", "Measured: saturation moment per atom 2.3 μB (powder, 3 K, vibrating sample magnetometry)."], "ground_state": {"method": "r²SCAN", "program": "dft", "energy_above_hull_meV_per_atom": 0}, "notes_on_the_results": {"notes": ["By their coarse meshes of k-points, the list's energies can be several meV off.", "This is the lowest state found from 11 collinear starts. The list's distances and energies, per Eu, are from rougher runs with fewer k-points, on the structure relaxed from parallel spins. With the two compared states relaxed and with the full k-points, the best other state of short period lies 23 meV per Eu higher. An order that turns over less often, as with two layers up and two down, lies closer to parallel spins, at +16.5 meV per Eu with the full k-points, but isn't counted as the best other state. The list leaves out further states, from +33 up.", "It is a half-metal, with its gap in the minority spin."]}}